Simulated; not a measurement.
{"formula": "ThN", "space_group": "Fm-3m", "property": "relaxed structure and ground state", "method": {"name": "PBE0", "program": "dft", "in_general": "The crystal is relaxed with density functional theory in a plane-wave PAW code, using PBE0, a hybrid functional with a quarter of exact exchange, with spin. DFT starts from a learned potential's guess (PET-MAD or PET-OMat) where that lies near the starting structure, and from the starting structure too where the guess goes far. A few collinear magnetic orders are tried wherever a moment survives, and the relaxation keeps the starting symmetry unless such an order lowers it. All this is at 0 K, for perfectly ordered crystals, without zero-point energy, spin–orbit coupling, a Hubbard U or long-range dispersion forces. Here r²SCAN relaxes each crystal first and searches its magnetic orders. PBE0 then relaxes it again on a coarser k-mesh, and its energy is corrected to the usual mesh by the change that r²SCAN shows between the two. In HSE06, where we tested it, that leaves an error of about 2 meV per atom in an insulator, and up to 20 in a metal. Where both functionals give a crystal no moments and a gap of over 0.15 eV, and r²SCAN shows that the coarser mesh displaces its structure, that is corrected in the same way."}, "notes": ["Thorium has no stable isotope, so this crystal is radioactive.", "PBE0 began from r²SCAN's result, and ran on a coarser k-mesh. Its energy is corrected to the usual mesh by the change that r²SCAN shows between the two, which in a metal leaves it uncertain by 5 to 20 meV per atom."], "structure": {"cell": {"a": 5.145}, "sites": [["Th", "4a", 0, 0, 0], ["N", "4b", 0.5, 0.5, 0.5]], "relaxed_in": "PBE0", "starting_structure": "a measured one from the Crystallography Open Database", "before_relaxation": {"space_group": "Fm-3m", "cell": {"a": 5.15}, "sites": [["Th", "4a", 0, 0, 0], ["N", "4b", 0.5, 0.5, 0.5]]}}, "values": {"volume_Å3_per_atom": 17.03, "density_g_per_cm3": 12.0, "formation_energy_eV_per_atom": -1.647, "band_gap_eV": 0.0, "magnetic_order": "none"}, "measured": ["Measured at an unlisted temperature: a = 5.150 Å (Holleck and Smailos, Journal of Nuclear Materials 91, 237, 1980; COD 1538279). The relaxed volume is 0.3% smaller."], "notes_on_the_results": {"notes": ["Relaxed ThN: space group Fm-3m, 2 atoms in the primitive cell, 17.03 Å³ per atom, 12.00 g/cm³", "Neighbours: Th has 6 N at 2.57 Å and 12 Th at 3.64 Å [ThN₆ octahedron]. N has 6 Th at 2.57 Å.", "Formation energy: −1.647 eV per atom, from fcc Th (space group Fm-3m) and N₂ molecules.", "Magnetism: no moments. No lower state with moments came from a search in r²SCAN.", "r²SCAN had relaxed the crystal to 17.27 Å³ per atom.", "Band gap (PBE0): none, so it is a metal."]}, "run_times": {"this_calculation": ["r²SCAN single point, 6 runs (2 atoms): from 4 s (11×11×11 k-mesh) to 7 s (12×12×12 k-mesh, light settings) on 4 vCPUs, summing to 33 s.", "r²SCAN relaxation, 2 runs (2 atoms): 5 s (14×14×14 k-mesh, 5 steps) and 16 s (18×18×18 k-mesh, 4 steps) on 4 vCPUs (Intel Xeon).", "PBE0 relaxation (2 atoms, 11×11×11 k-mesh, 5 steps): 2.6 min on 16 vCPUs (AMD EPYC).", "Together these used 45 vCPU-minutes."]}}